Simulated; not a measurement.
{"title": "Au dissolved in MoP", "series": ["Au in conducting borides, oxides and phosphides, between the sites", "Au in conducting borides, oxides and phosphides, on a metal's site", "Au in conducting borides, oxides and phosphides, on a non-metal's site", "Guests in MoP, between the sites", "Guests in MoP, on the Mo site", "Guests in MoP, on the P site"], "method": "Plane-wave PAW DFT in our DFT code, in a neutral periodic cell of the ideal crystal, of fixed size, at 0 K, with no zero-point energy or spin–orbit coupling. The learned potential PET-OMat-S 1.0 proposed starting structures, and gives none of the values. r²SCAN relaxed them with quicker settings: a 2×2×2 k-mesh, a smearing of 0.2 eV, coarser grids, larger cores for a host's late metals, and plane waves that fade out around 390 eV. r²SCAN's energies are single points at those structures, on a 5×5×5 mesh (interpolated from a coarser one) with that cutoff at 450 eV and a search for lower electronic and magnetic states, and are extrapolated from a smearing of 0.1 eV to none. PBEsol, RPBE and optB86b-vdW gave single points on the coarse mesh, with spin only where r²SCAN has moments and with those structures stretched to each one's own lattice, and take r²SCAN's correction for the mesh.", "definitions": "A solution energy is that of putting one guest atom in the crystal, and is positive where that costs energy. The guest comes from face-centred cubic Au. A removed host atom goes to a reservoir at either of two limits. Each is where the host meets that pure element (body-centred cubic Mo; black P) or, if that comes first, where the other element's vacancies cost nothing. Each method has its own limits, which are named as in r²SCAN. These are outer bounds, which ignore antisites, the host's other compounds and any that the guest would form. A relaxation volume is by how much the defect would swell the crystal at a fixed shape (which the bulk modulus also assumes), from the cell's pressure. The strain energy is roughly what that swelling would take off the solution energy, and hasn't been taken off. A route's highest saddle includes the making of any vacancy, and so is its activation energy in equilibrium, along its easiest direction. Routes and sites that aren't listed aren't compared, and may be lower.", "known_errors": "These solution energies haven't been checked against measurements. Interstitials' barriers in compounds haven't been checked against measurements. In compounds, activation energies were on average 51% off the measured ones, and 9 of 10 were too high. That misses our mark for the values. In tests, a final mesh 1.6 times as dense moved 9 solution energies by 0.03 eV on average (0.9% of their size, and 0.06 eV at most). Cells of twice the size moved 15 solution energies by 0.05 eV on average (1.4% of their size, and 0.19 eV at most). VASP in our DFT code's place moved 9 solution energies by 0.01 eV on average (0.3% of their size, and 0.03 eV at most).", "doubts": ["Some of these results are doubtful; see the notes after them."], "host": {"name": "MoP", "structure": "WC type", "space_group": "P-6m2 (187)", "r²SCAN lattice constants, Å": [3.236, 3.236, 3.181], "r²SCAN bulk modulus, GPa": 233, "supercell": "128 sites, at least 12.73 Å from their images", "formation energy, eV per atom": {"r²SCAN": -0.71, "PBEsol": -0.76, "RPBE": -0.63, "optB86b-vdW": -0.69}, "r²SCAN mean Bader charges, e": {"Mo": 0.81, "P": -0.81}, "r²SCAN chemical potentials, in eV from the pure elements'": {"Mo-rich": {"Mo": 0.0, "P": -1.41}, "P-rich": {"Mo": -1.41, "P": 0.0}}}, "sites": {"on the Mo site": {"solution energy, eV": {"against pure Mo": {"r²SCAN": 3.67, "PBEsol": 3.59, "RPBE": 3.46, "optB86b-vdW": 3.51}, "Mo-rich": {"r²SCAN": 3.67, "PBEsol": 3.59, "RPBE": 3.46, "optB86b-vdW": 3.51}, "P-rich": {"r²SCAN": 2.26, "PBEsol": 2.07, "RPBE": 2.21, "optB86b-vdW": 2.14}}, "agreement": "r²SCAN, PBEsol, RPBE and optB86b-vdW put its value against pure Mo from 3.46 to 3.67 eV, a spread of 6% of r²SCAN's value.", "in r²SCAN": {"guest's nearest atoms' distances, Å": {"P": [2.54, 2.54, 2.55, 2.55, 2.56, 2.56], "Mo": [3.2, 3.21, 3.24, 3.24, 3.25, 3.26, 3.27, 3.27]}, "guest's Bader charge, e": -0.12, "guest's Bader volume, Å³": 17.1, "guest's moment, μB": 0.0, "relaxation volume, Å³": 6.4, "those distances in the perfect crystal, Å": {"P": [2.45, 2.45, 2.45, 2.45, 2.45, 2.45], "Mo": [3.18, 3.18]}, "guest's distance from the site, Å": 0.02, "largest move of a host atom, Å": 0.11, "strain energy of the fixed cell, eV": 0.02, "atoms around the guest (x y z from it, Å)": "P -1.65 -0.95 1.68; P -1.65 -0.95 -1.69; P 0.02 1.93 1.67; P 1.68 -0.95 1.67; P 0.02 1.93 -1.68; P 1.68 -0.95 -1.68; Mo 0.02 0.01 3.20; Mo 0.02 0.01 -3.21; Mo -3.24 0.00 -0.01; Mo -1.62 -2.81 -0.01; Mo -1.61 2.83 -0.01; Mo 1.65 -2.81 -0.01; Mo 1.64 2.83 -0.01; Mo 3.27 0.00 -0.01"}}, "on the P site": {"solution energy, eV": {"against pure P": {"r²SCAN": 3.63, "PBEsol": 3.57, "RPBE": 3.34, "optB86b-vdW": 3.42}, "Mo-rich": {"r²SCAN": 2.21, "PBEsol": 2.05, "RPBE": 2.09, "optB86b-vdW": 2.05}, "P-rich": {"r²SCAN": 3.63, "PBEsol": 3.57, "RPBE": 3.34, "optB86b-vdW": 3.42}}, "agreement": "r²SCAN, PBEsol, RPBE and optB86b-vdW put its value against pure P from 3.34 to 3.63 eV, a spread of 8% of r²SCAN's value.", "in r²SCAN": {"guest's nearest atoms' distances, Å": {"Mo": [2.6, 2.6, 2.6, 2.6, 2.6, 2.6], "P": [3.1, 3.11, 3.24, 3.24, 3.24, 3.24, 3.24, 3.24]}, "guest's Bader charge, e": -0.79, "guest's Bader volume, Å³": 18.4, "guest's moment, μB": 0.0, "relaxation volume, Å³": 8.1, "those distances in the perfect crystal, Å": {"Mo": [2.45, 2.45, 2.45, 2.45, 2.45, 2.45], "P": [3.18, 3.18]}, "guest's distance from the site, Å": 0.0, "largest move of a host atom, Å": 0.15, "strain energy of the fixed cell, eV": 0.03, "atoms around the guest (x y z from it, Å)": "Mo 0.00 -2.00 -1.66; Mo -1.73 1.00 -1.66; Mo -1.73 1.00 1.66; Mo 1.73 1.00 -1.66; Mo 0.00 -2.00 1.66; Mo 1.73 1.00 1.66; P 0.00 0.00 -3.10; P 0.00 0.00 3.11; P -1.61 -2.81 0.00; P 1.61 -2.81 0.00; P -1.62 2.80 0.00; P 3.24 0.01 0.00; P 1.62 2.80 0.00; P -3.24 0.01 0.00"}}, "added, as an interstitial": {"solution energy, eV": {"r²SCAN": 7.34, "PBEsol": 7.11, "RPBE": 6.89, "optB86b-vdW": 7.03}, "agreement": "r²SCAN, PBEsol, RPBE and optB86b-vdW put it from 6.89 to 7.34 eV, a spread of 6% of r²SCAN's value.", "in r²SCAN": {"form": "The guest is on a site of P, 0.01 Å from its centre. An atom of P (2.3 Å from the guest) lies off the sites, 2.21 Å from an atom of Mo.", "guest's nearest atoms' distances, Å": {"P": [2.34], "Mo": [2.58, 2.6, 2.61, 2.61, 2.72, 2.72]}, "guest's Bader charge, e": -0.74, "guest's Bader volume, Å³": 17.9, "guest's moment, μB": 0.0, "relaxation volume, Å³": 24.8, "atoms around the guest (x y z from it, Å)": "P 0.00 1.81 -1.48; Mo 0.00 -1.99 1.65; Mo 0.00 -1.98 -1.68; Mo 1.76 0.99 1.65; Mo -1.76 0.99 1.65; Mo -1.97 0.83 -1.69; Mo 1.97 0.82 -1.69; P 0.00 0.02 3.09; P 0.00 -0.07 -3.17; P 1.61 -2.80 0.00; P -1.62 -2.80 0.00; P 1.68 2.85 0.02; P -1.69 2.85 0.02; P 3.32 -0.05 0.05; P -3.32 -0.05 0.05", "strain energy of the fixed cell, eV": 0.24}}}, "compared": {"Mo-rich": {"lowest of these sites": {"r²SCAN": "P site", "PBEsol": "P site", "RPBE": "P site", "optB86b-vdW": "P site"}, "each route's highest saddle over the guest on its lowest site, eV": {"as an interstitial": {"r²SCAN": 6.31, "PBEsol": 6.27, "RPBE": 6.04, "optB86b-vdW": 6.27}, "by Mo vacancies": {"r²SCAN": 7.24, "PBEsol": 7.72, "RPBE": 6.85, "optB86b-vdW": 7.29}, "by P vacancies": {"r²SCAN": 3.47, "PBEsol": 3.37, "RPBE": 3.11, "optB86b-vdW": 3.43}}, "lowest of these routes": {"r²SCAN": "by P vacancies", "PBEsol": "by P vacancies", "RPBE": "by P vacancies", "optB86b-vdW": "by P vacancies"}}, "P-rich": {"lowest of these sites": {"r²SCAN": "Mo site", "PBEsol": "Mo site", "RPBE": "Mo site", "optB86b-vdW": "Mo site"}, "each route's highest saddle over the guest on its lowest site, eV": {"as an interstitial": {"r²SCAN": 6.27, "PBEsol": 6.25, "RPBE": 5.92, "optB86b-vdW": 6.17}, "by Mo vacancies": {"r²SCAN": 4.37, "PBEsol": 4.65, "RPBE": 4.21, "optB86b-vdW": 4.45}, "by P vacancies": {"r²SCAN": 6.24, "PBEsol": 6.4, "RPBE": 5.49, "optB86b-vdW": 6.08}}, "lowest of these routes": {"r²SCAN": "by Mo vacancies", "PBEsol": "by Mo vacancies", "RPBE": "by Mo vacancies", "optB86b-vdW": "by Mo vacancies"}}}, "notes_on_the_results": {"doubts": ["The route by Mo vacancies has doubts, which its own record lists."]}, "run_times": ["r²SCAN relaxation of the perfect supercell, in our DFT code (128 atoms): 72 s on 16 vCPUs (AMD EPYC).", "r²SCAN single points at the full cutoff, on the fine mesh with a search for lower electronic states, and on the coarse mesh, in our DFT code (128 atoms): 1,116 s on 16 vCPUs (Intel Xeon).", "single points in PBEsol, RPBE, optB86b-vdW, in our DFT code (128 atoms): 131 s on 8 vCPUs (AMD EPYC).", "relaxations of a reference crystal or molecule in each functional, in our DFT code, 8 runs (1 to 8 atoms): 5 to 62 s each on 8 vCPUs (AMD EPYC, Intel Xeon).", "a search for single sites' forms with the learned potential PET-OMat-S 1.0, which only proposes structures, 2 runs (128 atoms): 47 to 83 s each on 4 vCPUs (AMD EPYC).", "r²SCAN relaxations of one site, in our DFT code, 2 runs (128 atoms): 132 to 137 s each on 8 vCPUs (AMD EPYC 9755).", "r²SCAN single points at the full cutoff, on the fine mesh with a search for lower electronic states, and on the coarse mesh, in our DFT code, 7 runs (128 to 129 atoms): 34 to 41 s each on one H100.", "single points in PBEsol, RPBE, optB86b-vdW, in our DFT code, 3 runs (128 to 129 atoms): 11 to 30 s each on one H100.", "a search for forms and paths with the learned potential PET-OMat-S 1.0, which only proposes structures (129 atoms): 1,313 s on 8 vCPUs (AMD EPYC).", "a stretch of the search for the lowest path, which is many r²SCAN relaxations and elastic bands, in our DFT code (129 atoms): 290 s on one H100."]}